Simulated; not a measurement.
{"formula": "Cs3La3PuTe8", "space_group": "R-3m", "property": "orbital make-up of the electronic states", "method": {"name": "r²SCAN+rVV10, with Löwdin's projections of the states", "program": "our DFT code", "known_error": "In our tests on 61 crystals, our DFT code and VASP agreed within 0.05 eV on a centre and 1 point on a share nine times in ten, but another choice of orbitals often changes a share by 10 to 60% of itself, and typically moves a centre by 0.1 eV, or by 0.3 for an early metal's d and 0.7 for a metal's p."}, "notes": ["Our DFT code projects the states on free atoms' orbitals, made orthogonal by Löwdin's method, and our own script averages over energy, so counts and shares are approximate.", "A shell's centre is the mean energy of the middle 80% of its filled states, over all its element's atoms, and its marks are the means around their 10% and 90% points. Its count includes its share of the bonds, so a formally empty shell has one too.", "Energies are from the valence-band top, and states are counted down to −12 eV, or −17 for Cs 5p, La 5d, Pu 6d, Te 5s and Te 5p. A shell may have gaps between its marks, so its centre is a mean and needn't be a level. Weight in a distant band can pull a mark far out, and the centre too.", "In reality the 5f states of Pu are much changed by spin–orbit coupling and by correlation, which are left out, so their figures are only a rough guide.", "The shares of the highest filled and the lowest empty state are means over any states that are degenerate with them. Those within 0.3 eV can differ, since a flatter band nearby can outweigh that state.", "The rest of the states lies in shells that aren't named, such as most elements' outer s, or in no orbital, as between the atoms. Most metals' empty p shells aren't projected on, so their neighbours' counts and shares take in part of that weight.", "The empty d shell of Cs isn't projected on, so the other atoms' shares take in part of that weight.", "The d shells of La and Pu are wide enough to take in part of the neighbours' states, so their weight in the filled states can be too high.", "The f shell of La is empty in the free atom, so its count is mixed in from other states, and its weight in the filled states depends much on the projection.", "These states are calculated without spin–orbit coupling, which would split Cs 5p and Te 5p.", "The remaining notes are on the crystal's structure and ground state.", "A partly filled 5f shell has several states in r²SCAN, and a calculation can end in one that is up to 0.1 eV per atom above the lowest, with another gap and another ranking of the magnetic orders.", "r²SCAN+rVV10 can choose the wrong magnetic order, or give one to a crystal that really has none."], "caution": "The crystal's structure or ground state is in some doubt; see the notes after the results.", "structure": {"cell": {"a": 9.29, "c": 26.961}, "sites": [["Cs", "9d", 0.5, 0, 0.5], ["La", "9e", 0.5, 0, 0], ["Pu", "3a", 0, 0, 0], ["Te", "6c", 0, 0, 0.267], ["Te", "18h", 0.1598, 0.8402, 0.0637]], "relaxed_in": "r²SCAN+rVV10", "starting_structure": "a calculated one from the Alexandria database"}, "values": {"filled_shells": {"Cs 5p": {"electrons_per_atom": 6.0, "centre_eV": -8.21, "lower_mark_eV": -8.5, "upper_mark_eV": -8.1}, "La 5d": {"electrons_per_atom": 1.8, "centre_eV": null, "lower_mark_eV": null, "upper_mark_eV": -0.8}, "La 4f": {"electrons_per_atom": 0.2, "centre_eV": -0.66, "lower_mark_eV": -2.8, "upper_mark_eV": -0.2}, "Pu 6d": {"electrons_per_atom": 2.4, "centre_eV": null, "lower_mark_eV": null, "upper_mark_eV": -1.0}, "Pu 5f": {"electrons_per_atom": 5.1, "centre_eV": -1.23, "lower_mark_eV": -1.7, "upper_mark_eV": -0.3}, "Te 5s": {"electrons_per_atom": 1.7, "centre_eV": -9.71, "lower_mark_eV": -10.0, "upper_mark_eV": -9.0}, "Te 5p": {"electrons_per_atom": 4.7, "centre_eV": -1.19, "lower_mark_eV": -2.2, "upper_mark_eV": -0.4}}, "shares_within_0.3_eV_of_the_valence_band_top_percent": {"Te 5p": 74, "Pu 5f": 17, "La 4f": 3, "La 5d": 2, "the rest": 3}, "shares_within_0.3_eV_of_the_conduction_band_bottom_percent": {"Pu 5f": 71, "Te 5p": 22, "La 5d": 3, "La 4f": 1, "the rest": 1}, "shares_of_the_highest_filled_state_percent": {"Te 5p": 66, "Pu 5f": 28, "La 4f": 4, "La 5d": 1, "the rest": 2}, "shares_of_the_lowest_empty_state_percent": {"Pu 5f": 78, "Te 5p": 17, "La 5d": 2, "La 4f": 1, "Te 5s": 1, "the rest": 2}}, "ground_state": {"method": "r²SCAN+rVV10", "program": "our DFT code", "energy_above_hull_meV_per_atom": 57, "magnetic_order": "antiferromagnetic"}, "notes_on_the_results": {"notes": ["Part of La 5d lies far down, among the s bands, which pull its lower mark down to −8.2 eV, and can pull its centre too, which comes out at −1.96 eV, so neither is given as a value.", "Part of Pu 6d lies far down, among the s bands, which pull its lower mark down to −9.8 eV, and can pull its centre too, which comes out at −2.89 eV, so neither is given as a value.", "The highest energy at which Cs 5p holds most of the states is −7.94 eV, and the next band begins 5.15 eV above that.", "The remaining notes are on the crystal's structure and ground state.", "The ground state's moments on plutonium are the spins alone, without the orbital moments that spin–orbit coupling brings. The real moments on plutonium, and their order, may be quite different, or they may vanish.", "In its magnetic order, a distortion strains the crystal by up to 0.2%, which is averaged out in the structure that is given.", "The ground state's band edges weren't searched for again with spin–orbit coupling, so its gap with that may be too wide.", "In r²SCAN+rVV10, a gap as narrow as this crystal's is often half the real one, or less."]}, "run_times": {"this_property": ["Our DFT code, r²SCAN+rVV10 single point with density of states (30 atoms, 48 k-points, 196-point k-mesh for the density of states, spin-polarised): 9.7 min on 16 vCPUs (AMD EPYC)."]}}